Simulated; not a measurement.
{"formula": "Ba2CaF6", "space_group": "Immm", "property": "point defect", "of": {"defect": "K on Ba's site"}, "method": {"name": "DD-RSH-CAM supercell at one k-point, with the atoms held where r²SCAN left them after a search in PBEsol, and corrected for its size", "program": "VASP 6.6.1, with our DFT code for the band gap and the permittivities, and pydefect 0.10.1 for the correction", "known_error": "Four deep acceptors' levels were 0.4 to 1.2 eV deeper than measured."}, "notes": ["Charges from +1 to −1 were calculated, in a supercell of 72 atoms whose images lie 10.3 Å apart. There, at one mean-value k-point, away from Γ, VASP relaxed ten defect structures with PBEsol, and then, with r²SCAN, the best at each charge that the defect held. A relaxation stops, often at its first step in the second functional, once it is predicted to gain under 4 meV more in the first or 8 meV in the second, and that gain is counted. One that runs out of steps may have up to 50 meV left. The size correction (after Kumagai and Oba) uses a static permittivity of 7.6 to 11.1 by axis.", "This K has no valence electron left to give once the defect's charge is −1, so at +1 the further holes are on the host's atoms. Only the nearest neighbours are listed, so longer bonds may be left out.", "In our tests on seven alkali halides, DD-RSH-CAM's gap was within 0.45 eV of the measured one in five, and 0.8 and 1.3 eV too wide in the two fluorides. So this gap may be too wide, and levels may lie nearer one edge or both than is given.", "The remaining notes are on the crystal's structure and ground state.", "The gap of a halide in r²SCAN is typically 25 to 35% too narrow, by our tests."], "caution": "Some of these results are doubtful; see the notes after them.", "values": {"host_band_gap_eV": 12.35, "stable_charges": null, "transition_levels": [{"charges": "+1/0", "above_valence_band_eV": null, "below_conduction_band_eV": null}, {"charges": "0/-1", "above_valence_band_eV": 4.06, "below_conduction_band_eV": 8.29}]}, "structure": {"cell": {"a": 4.219, "b": 5.993, "c": 12.493}, "sites": [["Ba", "4i", 0, 0, 0.3368], ["Ca", "2a", 0, 0, 0], ["F", "4h", 0, 0.278, 0.5], ["F", "8l", 0, 0.2347, 0.1536]], "relaxed_in": "r²SCAN", "starting_structure": "a calculated one from the Alexandria database"}, "ground_state": {"method": "r²SCAN", "program": "our DFT code", "energy_above_hull_meV_per_atom": 43, "magnetic_order": "none"}, "notes_on_the_results": {"notes": ["VASP then ran DD-RSH-CAM on three of the defect's structures and on the perfect cell, with the atoms held. Those are the states that were stable in r²SCAN or might become so, and the hybrid hasn't tested any other charge. The valence-band top is the perfect cell's highest level, moved by r²SCAN's step from its k-point to the true top, and the gap of 12.4 eV is DD-RSH-CAM's by our DFT code. DD-RSH-CAM's share of exact exchange falls from 100% at short range to 44% at long range, which is the inverse of the crystal's electronic permittivity, and is half way between at 0.3 Å.", "The study in r²SCAN has these doubts. At a charge of +1, but for the move of the valence-band top to HSE06's, holes are bound hardly more deeply than in the perfect crystal, if at all, and may lie on the host. So that charge isn't counted. Whether a charge more positive than 0 is stable isn't known, since that turns on an energy that this method can't give. The hybrid ran only on its structures, so a level beside a charge of +1 isn't settled here either.", "As the Fermi level rises through the gap, the defect's charge seems to go from +1 to 0, then −1. (+1/0) isn't settled, and came out 1.79 eV above the valence-band top and 10.56 eV below the conduction-band bottom. (0/−1) lies 4.06 eV above the valence-band top and 8.29 eV below the conduction-band bottom.", "Counting from the valence-band top, the study from r²SCAN's energies, in HSE06's gap of 8.7 eV, has (+1/0) at 0.51 eV; (0/−1) at 1.54 eV. That puts (+1/0) 8.14 eV and (0/−1) 7.11 eV below HSE06's conduction-band bottom. Not all of that study's levels are settled.", "At a charge of −1, it has 8 F at 2.70 to 2.78 Å, where Ba had 8 F at 2.63 to 2.69 Å. At a charge of 0, with one unpaired electron and 99% of the atoms' spin on two F, it has 8 F at 2.68 to 3.03 Å, where Ba had 8 F at 2.63 to 2.69 Å. At a charge of +1, it has 8 F at 2.60 to 3.12 Å, where Ba had 8 F at 2.63 to 2.69 Å, and 2 F atoms have moved 1.0 to 1.1 Å off their sites, and two F have formed a bond of 1.64 Å.", "At a charge of +1, DD-RSH-CAM leaves a force of 4.2 eV/Å, net of any in the perfect cell, on an atom, so that state might gain up to some tenths of an eV by relaxing."]}, "run_times": {"this_property": ["Our DFT code, r²SCAN DFPT permittivity and Born charges with their ground state (9 atoms, 64 k-points, further k-points of its own for the field's response): 10 s on 16 vCPUs (AMD EPYC).", "Our DFT code, RPA@r²SCAN dielectric matrix at one q-point with its ground state (9 atoms, 9 k-points, 659 empty bands, 150 eV screening cutoff): 27 s on 16 vCPUs (Intel Xeon).", "Our DFT code, DD-RSH-CAM single point (9 atoms, 48 k-points): 30 s on 16 vCPUs (Intel Xeon).", "Our DFT code, DD-RSH-CAM's screened stand-in single point with band energies (9 atoms, 48 k-points, bands at 5 k-points): 51 s on 16 vCPUs (Intel Xeon).", "Our DFT code, r²SCAN single point (9 atoms, 64 k-points): 6 s on 4 vCPUs (Intel Xeon).", "Our DFT code, HSE06 single point with band energies (9 atoms, 48 k-points, bands at 5 k-points): 29 s on 16 vCPUs (AMD EPYC).", "Our DFT code, r²SCAN single point with band energies (9 atoms, 135 k-points, bands at 4 k-points): 9 s on 4 vCPUs (Intel Xeon).", "Our DFT code, r²SCAN DFPT Γ-point phonons, permittivity and Born charges with their ground state (9 atoms, 64 k-points, further k-points of its own for the field's response): 17 s on 16 vCPUs (AMD EPYC).", "pydefect, finite-size charge corrections, 11 runs: 2 to 3 s each on 4 vCPUs, summing to 23 s.", "Its runs, timed or not, include those on the perfect crystal, and the semilocal search for the defect's structures."]}}